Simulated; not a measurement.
{"formula": "Ni4AuS8", "space_group": "F-43m", "property": "Mössbauer parameters", "of": {"nucleus": "197Au"}, "method": {"name": "r²SCAN", "program": "dft", "known_error": "In our tests on ten salts, and no alloy, its splittings missed the measured ones by 0.4 mm/s on average, and by as much where they were small."}, "notes": ["The parameters are for atoms at rest. They are calculated with harder PAW data than usual. Velocities are for the γ ray of 77.3 keV.", "The values leave out spin–orbit coupling."], "structure": {"cell": {"a": 9.638}, "sites": [["Ni", "16e", 0.378, 0.378, 0.378], ["Au", "4a", 0, 0, 0], ["S", "16e", 0.1419, 0.1419, 0.1419], ["S", "16e", 0.6119, 0.6119, 0.6119]], "relaxed_in": "r²SCAN", "starting_structure": "a calculated one from the Alexandria database"}, "values": {"sites": {"Au": {"isomer_shift_mm_per_s": null, "quadrupole_splitting_mm_per_s": 0}}}, "ground_state": {"method": "r²SCAN", "program": "dft", "energy_above_hull_meV_per_atom": 106, "magnetic_order": "none"}, "notes_on_the_results": {"notes": ["At Au the isomer shift comes out as +0.27 mm/s.", "By Löwdin's projections, Au's d orbitals hold 9.56 electrons. These counts move charge from anions to cations, so they compare only between sites with like neighbours, and to about 0.03 electron.", "The isomer shift is against a source in Pt, from the density at the nucleus by a straight line that is fitted to the measured shifts of 12 sites. It misses those by nearly a fifth of their range, so the shift isn't given as a value."]}, "run_times": {"this_property": ["r²SCAN single point with electric field gradients, 2 runs (13 atoms, 800 eV cutoff): 33 s (432 k-points) and 52 s (1,024 k-points) on 4 vCPUs (AMD EPYC).", "r²SCAN single point (13 atoms, 432 k-points): 19 s on 4 vCPUs (AMD EPYC).", "Together these used 6.9 vCPU-minutes."]}}